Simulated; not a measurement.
{"formula": "Ca4Sb2O", "space_group": "I4/mmm", "property": "point defect", "of": {"defect": "Sb on O's site"}, "method": {"name": "r²SCAN+rVV10 supercell at one k-point, searched from several starting structures in PBEsol, relaxed in VASP, given its energies by single points in our DFT code, corrected for its size, and set against HSE06's band edges", "program": "VASP 6.6.1 for the supercells' structures, with our DFT code for their energies, our DFT code for the band edges and the permittivity, and pydefect 0.10.1 for the correction", "known_error": "This sort of defect wasn't checked systematically, but donors' levels deeper than 0.1 eV were 0.4 eV from measured ones on average, and anion vacancies' 0.6 eV; formation energies were 0.5 eV off for Schottky and Frenkel pairs, nearly all in halides, and a like calculation of neutral oxygen vacancies was 0.8 eV off. All those tests but the oxygen vacancies' had VASP's energies for the supercells, and not our DFT code's. The cells weren't relaxed again in our DFT code, which would usually change the energies only slightly. A capture's relaxation and emission peak are more sensitive to that."}, "notes": ["Charges from +3 to −1 were calculated, in a supercell of 49 atoms whose images lie 10.4 Å apart. There, at one mean-value k-point, away from Γ, VASP relaxed 16 defect structures with PBEsol, and then, with r²SCAN+rVV10, the best at each charge that the defect held. A relaxation stops, often at its first step in the second functional, once it is predicted to gain under 4 meV more in the first or 8 meV in the second, and that gain is counted. One that runs out of steps may have up to 50 meV left. The size correction (after Kumagai and Oba) uses a static permittivity of 17 to 33 by axis.", "O₂ is taken as no richer than at 1000 K and 1 bar, and all else is at 0 K.", "The remaining notes are on the crystal's structure and ground state.", "The gap in r²SCAN+rVV10 is typically 20 to 30% too narrow, by our tests.", "With spin–orbit coupling a gap in r²SCAN+rVV10 is usually too narrow, so it needn't be nearer the real one than the gap without."], "values": {"host_band_gap_eV": 1.54, "stable_charges": [3, 2, -1], "further_charges_may_be_stable": true, "transition_levels": [{"charges": "+3/+2", "above_valence_band_eV": null, "below_conduction_band_eV": null}, {"charges": "+2/-1", "above_valence_band_eV": null, "below_conduction_band_eV": null}], "formation_energy_with_fermi_level_at_valence_band_top_eV": {"+3": null, "+2": 2.85, "+1": 3.62, "0": 4.45, "-1": 4.95}, "formation_energy_with_fermi_level_in_mid_gap_eV": null, "growth_for_these_energies": {"favours_the_defect": "most", "chemical_potentials_from_elements_at_0_K_eV": {"Sb": null, "O": null}, "in_equilibrium_with": null}, "opposite_growth": {"chemical_potentials_from_elements_at_0_K_eV": {"Sb": -3.3, "O": -6.56}, "in_equilibrium_with": ["elemental Ca", "solid CaO from the Materials Project"], "adds_to_formation_energy_eV": 1.44}, "unpaired_electrons": {"+3": null, "+2": 1, "-1": 0}, "capture_of_a_carrier": {"charge_before": 0, "captures": "electron", "zero_phonon_line_eV": 1.04, "relaxation_energy_eV": 0.2, "mean_phonon_energy_meV": null, "huang_rhys_factor": null, "classical_barrier_to_nonradiative_capture_eV": null, "emission_peak_if_radiative_eV": 0.84, "emission_width_at_300_K_eV": 0.24}}, "structure": {"cell": {"a": 4.668, "c": 16.212}, "sites": [["Ca", "4c", 0, 0.5, 0], ["Ca", "4e", 0, 0, 0.1651], ["Sb", "4e", 0, 0, 0.3607], ["O", "2a", 0, 0, 0]], "relaxed_in": "r²SCAN+rVV10", "starting_structure": "a measured one from the Crystallography Open Database"}, "ground_state": {"method": "r²SCAN+rVV10", "program": "our DFT code", "energy_above_hull_meV_per_atom": 0, "magnetic_order": "none"}, "notes_on_the_results": {"notes": ["Aligned by the mean electrostatic potential, HSE06's valence-band top lies 0.18 eV below r²SCAN+rVV10's, and its conduction-band bottom 0.15 eV above r²SCAN+rVV10's, whose gap is 1.21 eV with the supercell's settings. These values leave out spin–orbit coupling, which narrows the ground state's gap by 0.18 eV. Unless it is said below, a deep level stays put while those edges move, so its depth changes by that edge's shift.", "The formation energies and levels are from single points in our DFT code with r²SCAN+rVV10, at the same k-point, on the structures that VASP relaxed: the perfect cell's and the defect's at charges of +3, +2, +1, 0 and −1. The elements' energies are our DFT code's too, as the chemical potentials are. The structures, the spins, the orbitals that decide which states count and the relaxation that follows a capture are VASP's. So are r²SCAN's own gap and band edges above.", "At a charge of −1, it has 6 Ca at 2.67 to 2.87 Å, where O had 6 Ca at 2.33 to 2.68 Å. At a charge of +2, with one unpaired electron and 58% of the atoms' spin on two Sb, it has 2 Sb at 2.87 to 3.19 Å and 4 Ca at 2.91 to 3.18 Å, where O had 6 Ca at 2.33 to 2.68 Å (of which 2 Ca are now 3.53 to 4.94 Å away), and lies 2.1 Å off the site, and one Ca atom has moved 2.1 Å away from the defect's site. At a charge of +3, it has 2 Sb at 2.88 to 2.92 Å and 4 Ca at 2.93 to 3.26 Å, where O had 6 Ca at 2.33 to 2.68 Å (of which 2 Ca are now 3.57 to 5.04 Å away), and lies 2.2 Å off the site, and one Ca atom has moved 2.2 Å away from the defect's site.", "At a charge of 0 the defect can capture an electron from the conduction-band bottom, which frees 1.04 eV. The atoms then move, by 1.4 amu^½ Å in mass-weighted distance, and give 0.20 eV to phonons, so the emission peaks at 0.84 eV. Of that relaxation, 0.13 eV is the correction for the cell's size, mostly for the ions' polarisation beyond it. The motion and its forces are only those within the cell. They relax too little within the cell for the phonons' energy to be told from noise, but by a classical estimate the band is 0.24 eV wide at half its height at 300 K. As it came, that energy is 29 meV, for a Huang–Rhys factor of 6.8, which is only for information. The two states' parabolas cross 0.89 eV up, which is the classical barrier to capture without light. Any error in HSE06's gap passes into these energies. This capture is at the level (0/−1), 0.50 eV above the valence-band top and 1.04 eV below the conduction-band bottom. That isn't among the levels above, since the state at a charge of 0 didn't come out stable. In that state, with one unpaired electron and 35% of the atoms' spin on one Sb, it has 6 Ca at 2.68 to 2.90 Å, where O had 6 Ca at 2.33 to 2.68 Å. With so little relaxation the barrier can't be told from noise either. In our tests in GaN, this method's emission peaks were 0.15 to 0.9 eV too low.", "At a charge of +2 and +3 it has moved so far that it is really an interstitial beside a vacancy. Only the nearest neighbours are listed, so longer bonds may be left out.", "With two or more holes, this defect may have a lower structure than the search found, since the atoms around it can then bond or move in more ways than were tried. So the values that this is likeliest to change aren't given, and the others are for the structures that were found.", "A further or more stable competing phase may rule out the chemical potentials that this study found for its formation energies, so those potentials aren't given. The formation energies themselves would hardly change."]}, "run_times": {"this_property": ["Our DFT code, r²SCAN single point, 2 runs (7 atoms): 6 s (75 k-points) and 7 s (243 k-points) on 4 vCPUs (Intel Xeon Platinum 8488C).", "Our DFT code, r²SCAN single point with band energies, 5 runs (7 atoms, 75 k-points): from 4 s (bands at 5 k-points) to 8 s (bands at 55 k-points) on 4 vCPUs, summing to 29 s.", "Our DFT code, HSE06 single point with band energies (7 atoms, 147 k-points, bands at 2 k-points): 58 s on 16 vCPUs (AMD EPYC).", "Our DFT code, r²SCAN single point with band energies (7 atoms, 147 k-points, bands at 4 k-points): 7 s on 4 vCPUs (AMD EPYC).", "Our DFT code, r²SCAN DFPT Γ-point phonons, permittivity and Born charges with their ground state (7 atoms, 100 k-points, 600-point k-mesh for the density and further k-points of its own for the field's response): 37 s on 16 vCPUs (AMD EPYC).", "pydefect, finite-size charge corrections, 19 runs: 2 to 3 s each on 4 vCPUs (AMD EPYC), summing to 46 s.", "Our DFT code, r²SCAN+rVV10 single point, 6 runs (49 atoms, 1 k-point): from 46 s (charged cell) to 2.2 min (spin-polarised, charged cell) on 4 vCPUs (Intel Xeon), summing to 7.2 min.", "Our DFT code, r²SCAN+rVV10 single point with band energies (7 atoms, 147 k-points, bands at 4 k-points): 13 s on 4 vCPUs (Intel Xeon).", "Its runs, timed or not, include those on the perfect crystal, and any on an element, but not those behind its hull of competing phases."]}}